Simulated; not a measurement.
{"formula": "Ca3Ag3Al", "space_group": "C2/m", "property": "orbital make-up of the electronic states", "method": {"name": "r²SCAN, with Löwdin's projections of the states", "program": "our DFT code", "known_error": "In our tests on 61 crystals, our DFT code and VASP agreed within 0.05 eV on a centre and 1 point on a share nine times in ten, but another choice of orbitals often changes a share by 10 to 60% of itself, and typically moves a centre by 0.1 eV, or by 0.3 for an early metal's d and 0.7 for a metal's p."}, "notes": ["Our DFT code projects the states on free atoms' orbitals, made orthogonal by Löwdin's method, and our own script averages over energy, so counts and shares are approximate.", "A shell's centre is the mean energy of the middle 80% of its filled states, over all its element's atoms, and its marks are the means around their 10% and 90% points. Its count includes its share of the bonds, so a formally empty shell has one too.", "Energies are from the Fermi level, and states are counted down to −12 eV, or −17 for Al 3p. A shell may have gaps between its marks, so its centre is a mean and needn't be a level. Weight in a distant band can pull a mark far out, and the centre too.", "Densities of states are of both spins, and are converged to about 5%, except beside narrow peaks and in dips. Those at the Fermi level are averaged over about 0.1 eV, so beside a steep edge they take in its tail.", "The rest of the states lies in shells that aren't named, such as most elements' outer s, or in no orbital, as between the atoms. Most metals' empty p shells aren't projected on, so their neighbours' counts and shares take in part of that weight.", "The empty d shell of Ca is projected on for the shares, and not for the counts.", "The d shell of Ca is wide enough to take in part of the neighbours' states, so its weight at the Fermi level can be too high."], "values": {"filled_shells": {"Ag 4d": {"electrons_per_atom": 9.9, "centre_eV": -5.2, "lower_mark_eV": -5.8, "upper_mark_eV": -4.5}, "Al 3p": {"electrons_per_atom": 2.9, "centre_eV": -2.2, "lower_mark_eV": -5.6, "upper_mark_eV": -0.2}}, "states_at_the_fermi_level_per_eV_per_atom": 0.59, "mean_states_per_eV_per_atom_in_ranges_from_the_fermi_level": {"−1.5 to 0 eV": 0.42, "−0.3 to 0 eV": 0.59, "0 to 0.3 eV": 0.55, "0 to 1.5 eV": 0.65}, "shares_at_the_fermi_level_percent": {"Ca 3d": 37, "Al 3p": 25, "Ag 4d": 3, "the rest": 35}, "states_at_the_fermi_level_per_eV_per_atom_of_its_element": {"Ca 3d": 0.51, "Ag 4d": 0.045, "Al 3p": 1.02}}, "structure": {"cell": {"a": 11.293, "b": 4.438, "c": 15.068, "beta": 110.09}, "sites": [["Ca", "4i", 0.0238, 0, 0.3838], ["Ca", "4i", 0.1056, 0, 0.9214], ["Ca", "4i", 0.246, 0, 0.2335], ["Ag", "4i", 0.3656, 0, 0.4568], ["Ag", "4i", 0.3911, 0, 0.9209], ["Ag", "4i", 0.4571, 0, 0.7582], ["Al", "4i", 0.2585, 0, 0.5918]], "relaxed_in": "r²SCAN", "starting_structure": "a calculated one from the Alexandria database"}, "ground_state": {"method": "r²SCAN", "program": "our DFT code", "energy_above_hull_meV_per_atom": 33, "magnetic_order": "none"}, "notes_on_the_results": {"notes": ["Within 1.5 eV of the Fermi level the density of states, per eV and atom and averaged over about 0.1 eV, is highest (0.85) at +1.45 eV. Within 1.5 eV of the Fermi level it is lowest (0.33) at −1.15 eV."]}, "run_times": {"this_property": ["Our DFT code, r²SCAN single point with density of states, 2 runs (14 atoms, 9×9×9 k-mesh, 16×16×16 k-mesh for the density of states): 3.5 to 4.5 min each on 16 vCPUs (AMD EPYC).", "Of these, the runs added for the analysis of the shells (methods run: r²SCAN) used 57 vCPU-minutes.", "Of these, the runs added for the analysis of the Fermi level (methods run: r²SCAN) used 71 vCPU-minutes.", "A calculation may also rest on runs that weren't added for it."]}}